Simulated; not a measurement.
{"formula": "Hg2CdS3", "space_group": "Cmc2_1", "property": "band gap under pressure", "method": {"name": "r²SCAN+rVV10, from cells of slightly less and more volume with the shape and atoms relaxed, at 0 K", "program": "dft", "known_error": "In our tests of r²SCAN on nine mostly stiff crystals without moments, the gap's dE/d ln V was on average 1.0 eV from the measured one and its dE/dP 7 meV per GPa, though a soft crystal's error per GPa can be many times that."}, "notes": ["The slopes leave out spin–orbit coupling, which can change them."], "caution": "The crystal's structure or ground state is in some doubt; see the notes after the results.", "values": {"gap_slope_with_pressure_meV_per_GPa": 26.7, "gap_slope_with_log_volume_eV": -1.65, "least_direct_gap_slope_with_log_volume_eV": -1.65, "hydrostatic_bulk_modulus_GPa": 62.0}, "structure": {"cell": {"a": 12.475, "b": 7.204, "c": 6.789}, "sites": [["Hg", "8b", 0.1667, 0.1674, 0], ["Cd", "4a", 0, 0.3338, 0.4987], ["S", "4a", 0, 0.3359, 0.1254], ["S", "8b", 0.1655, 0.1673, 0.6227]], "relaxed_in": "r²SCAN+rVV10", "starting_structure": "a calculated one from the Alexandria database"}, "ground_state": {"method": "r²SCAN+rVV10", "program": "dft", "energy_above_hull_meV_per_atom": 32, "band_gap_eV": 0.41, "band_gap_with_spin_orbit_eV": 0.37, "magnetic_order": "none"}, "notes_on_the_results": {"notes": ["With 2% less and more volume (steps of 0.02 in ln V), and the shape and atoms relaxed, the pressure changes by +1.30 and −1.18 GPa, which is a bulk modulus of 62.0 GPa. Each 1% of volume changes a by 0.35%, b by 0.34% and c by 0.31%.", "The r²SCAN+rVV10 gap changes by +32 meV when squeezed and by −34 meV when stretched, so dE/d ln V is −1.65 eV and dE/dP is 26.7 meV per GPa.", "The gap stays direct, so the least direct gap has nearly the same slope.", "The remaining notes are on the crystal's structure and ground state.", "In r²SCAN+rVV10, a gap as narrow as this crystal's is often half the real one, or less."]}, "run_times": {"this_property": ["r²SCAN+rVV10 relaxation in a fixed cell, 6 runs (12 atoms, 120 k-points): from 13 s (1 step) to 30 s (5 steps) on 16 vCPUs (AMD EPYC), summing to 2.2 min.", "r²SCAN+rVV10 single point with band energies, 3 runs (12 atoms, 96 k-points, bands at 39 k-points): 10 to 11 s each on 16 vCPUs (AMD EPYC), summing to 32 s.", "Together these used 44 vCPU-minutes."]}}